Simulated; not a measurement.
{"formula": "C6H6BClO2", "space_group": "P2_1/c", "property": "refractive index and optical absorption", "method": {"name": "r²SCAN+rVV10 by independent particles, moved to HSE06's gap, without excitons, local fields, phonons or spin–orbit coupling", "program": "dft", "known_error": "In our tests on three crystals of molecules or rare-gas atoms the refractive index was 6 to 9% too high, partly because their relaxed cells are denser than the measured ones."}, "notes": ["Local fields, which are strong in a molecule or a molecular ion, would lower the index most along its bonds, and can halve the birefringence, though they hardly changed a carbonate's.", "The onsets rest on HSE06's gap, which is too narrow in such crystals, and leave out excitons, which lower a real edge and so take back much of that error, or reverse it. In our two tests, that gap lay 0.3 and 0.4 eV above the measured edge of absorption.", "Coordinates of k are in the reciprocal axes of the conventional cell.", "The remaining notes are on the crystal's structure and ground state.", "In a crystal of molecules, the gap in r²SCAN+rVV10 was typically 35 to 45% narrower than by G₀W₀ in our tests."], "caution": "The crystal's structure or ground state is in some doubt; see the notes after the results.", "structure": {"cell": {"a": 13.762, "b": 5.995, "c": 8.552, "beta": 99.07}, "sites": [["C", "4e", 0.1491, 0.1569, 0.2277], ["C", "4e", 0.1544, 0.5531, 0.6606], ["C", "4e", 0.2195, 0.2296, 0.3517], ["C", "4e", 0.2334, 0.6895, 0.7179], ["C", "4e", 0.2969, 0.0887, 0.4091], ["C", "4e", 0.3061, 0.6225, 0.8429], ["H", "4e", 0.0978, 0.6078, 0.5656], ["H", "4e", 0.2134, 0.1063, 0.9019], ["H", "4e", 0.238, 0.6472, 0.1649], ["H", "4e", 0.3514, 0.1469, 0.5063], ["H", "4e", 0.4306, 0.6597, 0.1257], ["H", "4e", 0.4653, 0.0539, 0.8575], ["B", "4e", 0.3932, 0.7182, 0.4033], ["O", "4e", 0.415, 0.5505, 0.3054], ["O", "4e", 0.4511, 0.7364, 0.5482], ["Cl", "4e", 0.0528, 0.1662, 0.6547]], "relaxed_in": "r²SCAN+rVV10", "starting_structure": "a measured one from the Crystallography Open Database"}, "values": {"refractive_index_at_long_wavelengths": 1.73, "electronic_permittivity": 2.99, "refractive_index_at_589_nm": 1.77, "refractive_index_at_589_nm_by_polarisation": {"at 31° from c": 1.56, "along b": 1.82, "at 40° from a": 1.92}, "birefringence_at_long_wavelengths": 0.312, "birefringence_at_589_nm": 0.353, "abbe_number": 22, "onset_of_direct_absorption_at_1_per_μm_eV": 4.71, "onset_above_band_gap_eV": 0.0, "onset_of_direct_absorption_at_10_per_μm_eV": 4.83, "direct_absorption_at_589_nm_per_μm": 0, "efficiency_of_an_ideal_solar_cell_0.5_μm_thick_by_direct_absorption_percent": 0.0}, "ground_state": {"method": "r²SCAN+rVV10", "program": "dft", "energy_above_hull_meV_per_atom": 185, "magnetic_order": "none"}, "notes_on_the_results": {"notes": ["Every transition is moved up by 0.75 eV, which makes the least direct gap 4.71 eV, as in HSE06. That is also its band gap.", "The transition across r²SCAN+rVV10's least direct gap, at the zone-boundary point k = (0.5, 0, 0), is weak: its Kane energy 2|p|²/m is 0.94 eV, as a mean over polarisations. The first transition at that point whose mean Kane energy is 1 eV or more lies 0.20 eV higher.", "Some polarisation reaches 1 per μm at 4.71 eV, and at 4.90 eV all of them do, a spread of 0.19 eV. The first polarisation lies along b and the last at 24° from c, 90° apart.", "Up to 12 eV, the mean ε₂, smoothed by 0.1 eV, has peaks of 4.8 at 5.1 eV, 0.70 at 7.2 eV and 1.0 at 8.4 eV.", "The remaining notes are on the crystal's structure and ground state.", "Its volume ends 8% smaller and its cell's a ends 6% shorter than in the measured structure from which it began. The calculation leaves out thermal and zero-point expansion."]}, "run_times": {"this_property": ["HSE06 single point with band energies (64 atoms, 8 k-points, bands at 4 k-points): 22 s on 16 vCPUs (AMD EPYC).", "r²SCAN+rVV10 single point with independent-particle optics (64 atoms, 24 k-points, 12-point k-mesh for the optics, 267 bands, k·p interpolation between the k-points): 90 s on 16 vCPUs (Intel Xeon).", "r²SCAN+rVV10 single point with independent-particle optics (64 atoms, 24 k-points, 1 k-point for the optics, 100 empty bands): 38 s on 16 vCPUs (Intel Xeon).", "Together these used 40 vCPU-minutes."]}}